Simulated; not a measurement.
{"formula": "LaY2ScTe4", "space_group": "P2/m", "property": "Bader charges", "method": {"name": "r²SCAN+rVV10, with Bader's analysis of the density", "program": "our DFT code", "known_error": "In our tests on over 100 crystals, our DFT code's and VASP's mean charges of an element differed by 0.01 e in the median, and by about 0.3 e at most, in perchlorates, where our DFT code's match a calculation with all the electrons."}, "notes": ["A Bader charge is not an oxidation state: in a salt it's usually smaller, and in an alloy it also counts how the atoms share the space.", "Our own script averages the atoms' charges, and gives any maximum of the density on a bond between two like atoms of a non-metal or metalloid to those atoms.", "Electrons between the atoms, as in an electride, count as an atom's unless the density has a maximum there.", "The values leave out spin–orbit coupling."], "structure": {"cell": {"a": 7.537, "b": 4.347, "c": 7.584, "beta": 109.3}, "sites": [["La", "1a", 0, 0, 0], ["Y", "1e", 0.5, 0.5, 0], ["Y", "1g", 0.5, 0, 0.5], ["Sc", "1f", 0, 0.5, 0.5], ["Te", "2m", 0.2461, 0, 0.7353], ["Te", "2n", 0.2562, 0.5, 0.2658]], "relaxed_in": "r²SCAN+rVV10", "starting_structure": "a calculated one from the Alexandria database"}, "values": {"mean_charges_e": {"La": 1.44, "Y": 1.64, "Sc": 1.5, "Te": -1.56}, "mean_basin_volumes_Å3": {"La": 23.5, "Y": 17.4, "Sc": 13.8, "Te": 40.6}}, "ground_state": {"method": "r²SCAN+rVV10", "program": "our DFT code", "energy_above_hull_meV_per_atom": 68, "magnetic_order": "none"}, "run_times": {"this_property": ["Our DFT code, r²SCAN+rVV10 single point with Bader charges (8 atoms, 384 k-points): 17 s on 16 vCPUs (AMD EPYC)."]}}